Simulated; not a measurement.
{"formula": "Fr2PoBr6", "space_group": "Fm-3m", "property": "electric field gradients and quadrupole couplings", "method": {"name": "r²SCAN+rVV10", "program": "dft", "known_error": "In our tests on 74 crystals, 83 quadrupole couplings of various elements lay typically 10% from the measured ones, and within 25% four times in five, though small ones can be far off."}, "notes": ["The gradients are for atoms at rest. Vzz is the tensor's principal value of largest size. A coupling is the size of eQVzz/h, for the isotope's tabulated quadrupole moment Q (Stone, IAEA, INDC(NDS)-0833, 2021).", "Spin–orbit coupling is left out, which can move the gradients at and beside Po. In our tests it moved some heavy elements' by next to nothing, and Bi's in Bi₂Se₃ by over half.", "The remaining notes are on the crystal's structure and ground state.", "Nearly all the compounds of Fr and Po from which the hull is built are copies of like elements' compounds, so a missing competing phase is likelier than usual.", "Without spin–orbit coupling, the gap in r²SCAN+rVV10 of a compound of Pb, Bi or Po can be far wider than the real one, as it is in PbTe and Bi₂Te₃.", "With spin–orbit coupling a gap in r²SCAN+rVV10 is usually too narrow, so it needn't be nearer the real one than the gap without."], "values": {"sites": {"Fr": {"Vzz_1e21_V_per_m2": 0.0}, "Po": {"Vzz_1e21_V_per_m2": 0.0}, "Br": {"Vzz_1e21_V_per_m2": 33.0, "asymmetry": 0.0, "Vzz_axis": "along ⟨100⟩ (towards a neighbouring Po)", "isotope": "79Br", "quadrupole_coupling_size_MHz": 246, "highest_NQR_line_MHz": 123}}}, "structure": {"cell": {"a": 11.044}, "sites": [["Fr", "8c", 0.25, 0.25, 0.25], ["Po", "4a", 0, 0, 0], ["Br", "24e", 0.251, 0, 0]], "relaxed_in": "r²SCAN+rVV10", "starting_structure": "a guess, made by putting other elements into another crystal's structure, with its cell estimated from like compounds, by learned potentials and a fit to DFT's volumes"}, "ground_state": {"method": "r²SCAN+rVV10", "program": "dft", "energy_above_hull_meV_per_atom": 0, "magnetic_order": "none"}, "notes_on_the_results": {"notes": ["Among the atoms of Br, Vzz lies along 3 different directions.", "By Löwdin's projections, Br's p orbital along the axis of Vzz holds 1.60 electrons, and the two across it 1.94 each on average. These counts move charge from anions to cations, so they compare only between sites with like neighbours, and to about 0.03 electron. In our tests such counts followed large changes of a gradient, but not always those of about 10%."]}, "run_times": {"this_property": ["r²SCAN+rVV10 single point with electric field gradients (9 atoms, 5×5×5 k-mesh): 21 s on 4 vCPUs (Intel Xeon).", "r²SCAN+rVV10 single point (9 atoms, 5×5×5 k-mesh): 19 s on 4 vCPUs (Intel Xeon).", "Together these used 2.7 vCPU-minutes."]}}